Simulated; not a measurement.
{"formula": "Ni3Ga2Al", "space_group": "P-3m1", "property": "optical response and colour of a metal", "method": {"name": "r²SCAN", "program": "dft", "known_error": "In our tests on 21 metals, its reflectance near 633 nm missed the measured one by 4 percentage points in the median, but by 19 to 28 in copper, TiN and AuAl₂, and in an earlier test by 38 in VN."}, "notes": ["The spectrum is that of independent particles, without local fields or spin–orbit coupling. The free electrons' damping isn't calculated, but taken as 0.1 eV. The transitions between bands are smeared by 0.1 eV, and their lifetimes, which would smooth peaks and dips, are left out.", "A reflectance is a flat surface's at normal incidence, and the colour is that of its mirror reflection in daylight. They and ε are means over polarisations. The film is free-standing and has that mean ε, and the sunlight is AM1.5G. The sphere is far smaller than the wavelength, and a value for a range is a mean over photon energy. The dip is the lowest clear local minimum from 390 to 750 nm, and its place is only rough.", "The lowest plasmon is taken as the first energy at which ε₁ rises through zero with an ε₂ under 2, or under 5 if that zero is sharp. The strongest peak of energy loss can lie far higher. Over 8 eV ε₁ often grazes zero, so the plasmon can be many eV wide, and another zero could have counted. Its energy hasn't been tested against measurement."], "structure": {"cell": {"a": 4.061, "c": 4.976}, "sites": [["Ni", "1a", 0, 0, 0], ["Ni", "2d", "1/3", "2/3", 0.3293], ["Ga", "2d", "1/3", "2/3", 0.8275], ["Al", "1b", 0, 0, 0.5]], "relaxed_in": "r²SCAN", "starting_structure": "a calculated one from the Alexandria database"}, "values": {"unscreened_plasma_energy_of_free_electrons_eV": 7.2, "least_unscreened_plasma_energy_over_polarisations_eV": 7.14, "polarisation_of_plasmon_and_onset": "none, as they are those of the mean ε", "lowest_plasmon_eV": 18.01, "interband_onset_eV": null, "reflectance_percent": {"450 nm": 46, "550 nm": 38, "633 nm": 34, "650 nm": 35}, "permittivity_at_633_nm": {"ε1": 1.2, "ε2": 7.2}, "dip_in_reflectance": {"wavelength_nm": 610, "reflectance_percent": 32}, "interband_ε2": {"0.5 eV": 3.7, "0.75 eV": 1.4, "1 eV": 1.4, "1.25 eV": 3.3, "1.5 eV": 4.2, "2 eV": 6.7, "3 eV": 9.0, "5 eV": 7.1}, "colour_CIELAB": {"L*": 68, "a*": -4, "b*": -9, "C*": 10}, "sunlight_absorbed_by_an_opaque_piece_percent": 38, "daylight_through_a_10_nm_film_percent": 39, "width_of_hyperbolic_range_eV": 0.0, "absorption_of_a_small_sphere_in_water_um2_per_um3": {"400 to 700 nm": 21, "700 to 1350 nm": 10}, "mean_interband_ε2_from_800_to_2500_nm": 2.5}, "ground_state": {"method": "r²SCAN", "program": "dft", "energy_above_hull_meV_per_atom": 24, "magnetic_order": "none"}, "notes_on_the_results": {"notes": ["The free electrons' plasma energy is 7.20 eV (7.2 across c and 7.1 along c). The mean ε₁ first rises through zero at 1.89 eV, but with an ε₂ of 6.9 that is too damped to count as a plasmon. The lowest zero that is sharp, or has little loss, is the plasmon at 18.01 eV.", "Up to 8 eV, the mean ε₂ of the transitions between bands has local peaks of 14 at 2.5 eV, 18 at 4.5 eV and 15 at 5.7 eV. It is already over 1 at 0.3 eV, the lowest energy that is looked at, so no onset is given. A clear window, in which it stays under 1 just above the plasmon, is looked for only where the plasmon lies under 5 eV.", "Between 0.5 and 5 eV, a small sphere of it in water absorbs with its most prominent peak at 4.88 eV, where its cross-section for each volume is 56 μm² per μm³ and ε is −0.24 + 7.9i for the polarisation that absorbs most. The sphere's plasmon needs ε₁ near −3.5 and a small ε₂.", "From 2.63 eV to 2.72 eV, ε₁ is negative for one polarisation and positive for another. But to count as hyperbolic it has to be larger in size than ε₂ in both, and no such range is 0.05 eV wide. Within that stretch it comes nearest at 2.67 eV, where ε is 0.41 + 13i across c and −0.40 + 13i along c."]}, "run_times": {"this_property": ["r²SCAN single point with independent-particle optics (6 atoms, 972 k-points, 82 bands, k·p interpolation between the k-points): 62 s on 4 vCPUs (AMD EPYC)."]}}